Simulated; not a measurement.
{"formula": "Sc3TlB", "space_group": "Pm-3m", "property": "shifts of the vibrations at Γ with pressure", "method": {"name": "harmonic modes at Γ, from force constants by perturbation theory in r²SCAN, in cells with 2% less and more volume, with the shape and atoms relaxed", "program": "The DFT code, with our own scripts for the modes and their slopes", "known_error": "In our only test on a metal, Sb, the slope was nearly twice the measured one, while in 14 insulators without moments, half of 62 measured slopes, all under 10 cm⁻¹ per GPa, were met within 0.4."}, "notes": ["A Grüneisen parameter is −d ln ν/d ln V, and a slope is that times the frequency over the bulk modulus, both at zero pressure and 0 K.", "In our tests, two codes' Grüneisen parameters differed by up to 0.15 for lines above 170 cm⁻¹, and mostly by up to 0.4 for those from 90 to 150, and none under 90 was compared. For a line near 90 cm⁻¹ that pressure softens fast, they were −5.9 and −4.4.", "In our tests on 20 non-magnetic metals in r²SCAN, 1.5 times the k-points along each axis changed the highest line's Grüneisen parameter by 3% or less in 18, and by 10 and 14% in the other two.", "The k-points can move a metal's low modes far: in our tests a denser mesh raised one by half in one metal, and made a large imaginary one real in another.", "The vibrations are calculated without spin–orbit coupling, which can shift them with such heavy atoms."], "caution": "Some of these results are doubtful; see the notes after them.", "structure": {"cell": {"a": 4.674}, "sites": [["Sc", "3c", 0, 0.5, 0.5], ["Tl", "1a", 0, 0, 0], ["B", "1b", 0.5, 0.5, 0.5]], "relaxed_in": "r²SCAN", "starting_structure": "a calculated one from the Materials Project"}, "values": {"highest_mode_slope_cm-1_per_GPa": 6.3, "highest_mode_gruneisen_parameter": 1.12, "least_gruneisen_parameter_of_modes_from_50_cm-1": 0.3, "modes": [{"frequency_cm-1": 99, "symmetry": "T1u", "allowed_in": "infrared", "gruneisen_parameter": 2.0, "slope_cm-1_per_GPa": 2.4, "kinetic_energy_and_motion": "Sc 54%, Tl 42%"}, {"frequency_cm-1": 144, "symmetry": "T2u", "allowed_in": "neither Raman nor infrared", "gruneisen_parameter": 0.3, "slope_cm-1_per_GPa": 0.5, "kinetic_energy_and_motion": "Sc 100%"}, {"frequency_cm-1": 238, "symmetry": "T1u", "allowed_in": "infrared", "gruneisen_parameter": 1.06, "slope_cm-1_per_GPa": 3.1, "kinetic_energy_and_motion": "Sc 94%"}, {"frequency_cm-1": 463, "symmetry": "T1u", "allowed_in": "infrared", "gruneisen_parameter": 1.12, "slope_cm-1_per_GPa": 6.3, "kinetic_energy_and_motion": "B 87%; stretches Sc–B"}], "bulk_modulus_GPa": 82}, "ground_state": {"method": "r²SCAN", "program": "dft", "energy_above_hull_meV_per_atom": 70, "magnetic_order": "none"}, "notes_on_the_results": {"notes": ["If it's really a metal, free electrons largely hide the infrared lines.", "A separate calculation of its harmonic spectrum, by frozen waves, found no imaginary mode at its own wavevectors."]}, "run_times": {"this_property": ["r²SCAN relaxation in a fixed cell, 3 runs (5 atoms, 864 k-points, 1 step): 8 s each on 4 vCPUs (Intel Xeon), summing to 24 s.", "r²SCAN DFPT Γ-point phonons with their ground state, 3 runs (5 atoms, 864 k-points): 78 s to 1.8 min each on 16 vCPUs (Intel Xeon), summing to 4.7 min.", "Together these used 76 vCPU-minutes."]}}